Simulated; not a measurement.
{"formula": "MnIn2AlSe6", "space_group": "C2/c", "property": "band gap", "method": {"name": "HSE06, without phonons or spin–orbit coupling", "program": "dft", "known_error": "In our tests on 44 magnetic insulators of 3d metals, HSE06 missed the measured gap, mostly an edge of absorption, by 0.7 eV on average, and was usually too wide."}, "notes": ["The least direct gap is taken within one spin.", "HSE06's band edges were sought on its k-mesh, at points where the ground state's bands lie at or near their edges, and where its own levels pointed to a narrower gap. So a place that symmetry doesn't fix is usually taken from those bands, and is only rough.", "HSE06 can hold up moments and open a false gap in a compound that is really a metal, as many with one d electron or a mixed valence are.", "HSE06 with spin–orbit coupling isn't set up here for magnets.", "Spin–orbit coupling, which is left out, may change this gap.", "Coordinates of k are in the reciprocal axes of the conventional cell.", "The remaining notes are on the crystal's structure and ground state.", "r²SCAN+rVV10 can give a metal moments that are too large, or that the real one lacks, and can choose the wrong order."], "caution": "The crystal's structure or ground state is in some doubt; see the notes after the results.", "structure": {"cell": {"a": 12.467, "b": 11.418, "c": 6.877, "beta": 96.07}, "sites": [["Mn", "4e", 0, 0.0859, 0.25], ["In", "8f", 0.1782, 0.4041, 0.2807], ["Al", "4e", 0, 0.7536, 0.25], ["Se", "8f", 0.1096, 0.0821, 0.6192], ["Se", "8f", 0.1178, 0.2228, 0.079], ["Se", "8f", 0.1335, 0.3907, 0.638]], "relaxed_in": "r²SCAN+rVV10", "starting_structure": "a calculated one from the Alexandria database"}, "values": {"band_gap_eV": 0.3, "gap_type": "indirect", "valence_top_at": "near k = (0.62, 0.06, 0.06)", "conduction_bottom_at": "near k = (0.15, 0.45, −0.01)", "least_direct_gap_eV": 0.4, "least_direct_gap_at": "near k = (0.11, 0.5, −0.07)", "band_gap_with_spin_orbit_eV": null}, "ground_state": {"method": "r²SCAN+rVV10", "program": "dft", "energy_above_hull_meV_per_atom": 83, "band_gap_eV": 0.0, "magnetic_order": "ferromagnetic", "kind_of_order_is_decided_in_this_method": false}, "notes_on_the_results": {"notes": ["At their nearest, the two edges' k-points lie 0.30 Å⁻¹ apart.", "Both edges belong to the majority spin.", "The remaining notes are on the crystal's structure and ground state.", "The magnetic order is undecided, since the lowest states are too close to rank with confidence.", "The ground state's bands, in r²SCAN+rVV10, touch or overlap only slightly, and that functional can close a real gap."]}, "run_times": {"this_property": ["HSE06 single point with band energies, 5 runs (20 atoms, 32 k-points, spin-polarised): from 1.9 min to 3.3 min (both of those: bands at 3 k-points) on 32 vCPUs (Intel Xeon), summing to 13 min.", "PBEsol+U single point, 2 runs (20 atoms, 9 k-points, spin-polarised): 16 to 18 s each on 4 vCPUs (Intel Xeon).", "PBEsol+U search for the lowest filling of the orbitals (20 atoms, 9 k-points, spin-polarised, light settings): 22 s on 4 vCPUs (Intel Xeon).", "Together these used 6.9 vCPU-hours."]}}